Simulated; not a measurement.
{"formula": "Sc5ZrIn4", "space_group": "P4/mmm", "property": "orbital make-up of the electronic states", "method": {"name": "r²SCAN, with Löwdin's projections of the states", "program": "our DFT code", "known_error": "In our tests on 61 crystals, our DFT code and VASP agreed within 0.05 eV on a centre and 1 point on a share nine times in ten, but another choice of orbitals often changes a share by 10 to 60% of itself, and typically moves a centre by 0.1 eV, or by 0.3 for an early metal's d and 0.7 for a metal's p."}, "notes": ["Our DFT code projects the states on free atoms' orbitals, made orthogonal by Löwdin's method, and our own script averages over energy, so counts and shares are approximate.", "A shell's centre is the mean energy of the middle 80% of its filled states, over all its element's atoms, and its marks are the means around their 10% and 90% points. Its count includes its share of the bonds, so a formally empty shell has one too.", "Energies are from the Fermi level, and states are counted down to −17 eV. A shell may have gaps between its marks, so its centre is a mean and needn't be a level. Weight in a distant band can pull a mark far out, and the centre too.", "Densities of states are of both spins, and are converged to about 5%, except beside narrow peaks and in dips. Those at the Fermi level are averaged over about 0.1 eV, so beside a steep edge they take in its tail.", "The rest of the states lies in shells that aren't named, such as most elements' outer s, or in no orbital, as between the atoms. Most metals' empty p shells aren't projected on, so their neighbours' counts and shares take in part of that weight.", "The d shell of Sc is wide enough to take in part of the neighbours' states, so its weight in the filled states and at the Fermi level can be too high.", "These states are calculated without spin–orbit coupling, which would split In 5p.", "The remaining notes are on the crystal's structure and ground state.", "r²SCAN can give a metal moments that are too large, or that the real one lacks, and can choose the wrong order."], "caution": "The crystal's structure or ground state is in some doubt; see the notes after the results.", "structure": {"cell": {"a": 3.195, "c": 22.164}, "sites": [["Sc", "1a", 0, 0, 0], ["Sc", "2g", 0, 0, 0.1986], ["Sc", "2g", 0, 0, 0.3965], ["Zr", "1d", 0.5, 0.5, 0.5], ["In", "2h", 0.5, 0.5, 0.0988], ["In", "2h", 0.5, 0.5, 0.2955]], "relaxed_in": "r²SCAN", "starting_structure": "a calculated one from the Alexandria database"}, "values": {"filled_shells": {"Sc 3d": {"electrons_per_atom": 1.8, "centre_eV": -1.32, "lower_mark_eV": -4.1, "upper_mark_eV": -0.2}, "Zr 4d": {"electrons_per_atom": 3.2, "centre_eV": -1.13, "lower_mark_eV": -2.2, "upper_mark_eV": -0.3}, "In 5s": {"electrons_per_atom": 1.2, "centre_eV": -5.87, "lower_mark_eV": -8.0, "upper_mark_eV": -2.7}, "In 5p": {"electrons_per_atom": 2.5, "centre_eV": -2.52, "lower_mark_eV": -6.2, "upper_mark_eV": -0.7}}, "states_at_the_fermi_level_per_eV_per_atom": 0.62, "mean_states_per_eV_per_atom_in_ranges_from_the_fermi_level": {"−1.5 to 0 eV": 0.79, "−0.3 to 0 eV": 0.68, "0 to 0.3 eV": 0.75, "0 to 1.5 eV": 0.87}, "shares_at_the_fermi_level_percent": {"Sc 3d": 63, "Zr 4d": 15, "In 5p": 12, "In 5s": 1, "the rest": 8}, "states_at_the_fermi_level_per_eV_per_atom_of_its_element": {"Sc 3d": 0.79, "Zr 4d": 0.93, "In 5s": 0.022, "In 5p": 0.19}}, "ground_state": {"method": "r²SCAN", "program": "our DFT code", "energy_above_hull_meV_per_atom": 49, "magnetic_order": "ferrimagnetic", "kind_of_order_is_decided_in_this_method": false}, "notes_on_the_results": {"notes": ["Within 1.5 eV of the Fermi level the density of states, per eV and atom and averaged over about 0.1 eV, is highest (1.11) at +1.10 eV. Within 1.5 eV of the Fermi level it is lowest (0.56) at +0.60 eV.", "The remaining notes are on the crystal's structure and ground state.", "The magnetic order is undecided, since the lowest states are too close to rank with confidence."]}, "run_times": {"this_property": ["Our DFT code, r²SCAN single point with density of states (10 atoms, 363 k-points, 1,323-point k-mesh for the density of states, spin-polarised): 28 s on 16 vCPUs (AMD EPYC)."]}}